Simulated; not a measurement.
{"formula": "Ce4Ga2O4S5", "space_group": "P1", "property": "relaxed structure and formation energy", "method": {"name": "r²SCAN", "program": "dft", "known_error": "On compounds other than oxides and halides in our tests, it missed measured formation enthalpies by 0.06 eV per atom and volumes by 1.6% on average. Its competing phases and elements may have used any of our builds. Put on one zero, their energies agreed within 0.13 meV per atom in nine of ten, but about one magnetic run in fifty ended in another state."}, "notes": ["A learned potential took the relaxation's first steps, and DFT finished it. No distortion of lower symmetry was looked for, except any that an order of spins or orbitals brings, so the crystal may be unstable against one.", "The hull is built from a list of measured and predicted phases of these elements, in the same method. Most of those were relaxed by a learned potential and then loosely by DFT, which in a few left the potential's cell as it was.", "The states at the Fermi level are averaged over about 0.1 eV.", "A label such as Ce1 counts that element's sites, in the structure's order.", "Our list of phases has no other structure of this formula, so none was compared.", "The relaxed crystal is itself among the listed phases, one from the Materials Project.", "r²SCAN leaves the 4f electron of trivalent Ce at the Fermi level, which can make an insulator a metal. A partly filled 4f shell has several states in r²SCAN, and a calculation can end in one that is up to 0.1 eV per atom above the lowest.", "r²SCAN can give a metal moments that are too large, or that the real one lacks, and can choose the wrong order.", "The moment on Ce is the spin alone, without the orbital moment, which opposes the spin and is usually larger."], "caution": "Some of these results are doubtful; see the notes after them.", "structure": {"cell": {"a": 3.897, "b": 7.871, "c": 9.594, "alpha": 101.66, "beta": 101.71, "gamma": 90.27}, "sites": [["Ce", "1a", 0, 0, 0], ["Ce", "1a", 0.0035, 0.4969, 0.0076], ["Ce", "1a", 0.3655, 0.6772, 0.7259], ["Ce", "1a", 0.3683, 0.1862, 0.7269], ["Ga", "1a", 0.0199, 0.2522, 0.366], ["Ga", "1a", 0.6859, 0.7333, 0.365], ["O", "1a", 0.433, 0.9611, 0.8609], ["O", "1a", 0.439, 0.4652, 0.8702], ["O", "1a", 0.9339, 0.7133, 0.8647], ["O", "1a", 0.9367, 0.2133, 0.8652], ["S", "1a", 0.1787, 0.5707, 0.3626], ["S", "1a", 0.5764, 0.2705, 0.1446], ["S", "1a", 0.5711, 0.7973, 0.1448], ["S", "1a", 0.7909, 0.9064, 0.5844], ["S", "1a", 0.7961, 0.3863, 0.5872]], "relaxed_in": "r²SCAN", "before_relaxation": {"source": "a calculated one from the Materials Project", "space_group": "P1", "cell": {"a": 3.893, "b": 7.862, "c": 9.673, "alpha": 101.53, "beta": 101.6, "gamma": 90.21}, "sites": [["Ce", "1a", 0, 0, 0], ["Ce", "1a", 0.0024, 0.4958, 0.0109], ["Ce", "1a", 0.3598, 0.6735, 0.7275], ["Ce", "1a", 0.364, 0.1865, 0.7288], ["Ga", "1a", 0.0238, 0.2423, 0.3666], ["Ga", "1a", 0.6842, 0.7339, 0.367], ["O", "1a", 0.4292, 0.9597, 0.8612], ["O", "1a", 0.4356, 0.4653, 0.8741], ["O", "1a", 0.9311, 0.7113, 0.8663], ["O", "1a", 0.9329, 0.213, 0.8665], ["S", "1a", 0.1778, 0.5683, 0.3642], ["S", "1a", 0.5671, 0.2704, 0.1435], ["S", "1a", 0.5706, 0.7976, 0.1457], ["S", "1a", 0.7895, 0.9081, 0.5873], ["S", "1a", 0.7913, 0.3878, 0.5916]]}}, "values": {"formation_energy_eV_per_atom": -2.508, "energy_above_hull_meV_per_atom": 43, "cohesive_energy_eV_per_atom": 5.69, "band_gap_eV": 0.0, "states_at_fermi_level_per_eV_per_atom": 0.75, "unenhanced_sommerfeld_coefficient_mJ_per_K2_per_mol_of_atoms": 1.78, "density_g_per_cm3": 5.45, "volume_Å3_per_atom": 18.79, "magnetic_order": "ferromagnetic", "kind_of_order_is_decided_in_this_method": false, "net_moment_μB_per_formula_unit": 2.0, "dimensions_of_bonding": 3, "is_polar": true, "nearest_neighbours_Å": {"Ga–S": 2.22, "Ce–O": 2.3}, "neighbours": {"Ce1 and Ce4": "4 O at 2.30 to 2.38 Å and 4 S at 2.97 to 3.04 Å [1 more S at 3.82 to 3.84 Å]", "Ce2 and Ce3": "4 O at 2.31 to 2.38 Å and 5 S at 3.08 to 3.34 Å [1 more S at 3.85 to 3.86 Å]", "Ga1": "3 S (1 at 2.48, 1 at 2.50 and 1 at 2.59 Å) [distorted GaS₃ trigonal pyramid]", "Ga2": "4 S at 2.22 to 2.34 Å [GaS₄ tetrahedron, angles 102 to 130°]", "O1, O2, O3 and O4": "4 Ce at 2.30 to 2.38 Å", "S1": "3 Ga (1 at 2.31, 1 at 2.34 and 1 at 2.59 Å) and 2 Ce at 3.26 and 3.34 Å", "S2, S3 and S4": "1 Ga at 2.22 to 2.48 Å and 4 Ce at 2.99 to 3.15 Å", "S5": "1 Ga at 2.50 Å and 4 Ce at 2.97 to 3.09 Å"}, "shortest_distances_of_other_pairs_Å": {"Ce–Ga": 3.6, "Ce–Ce": 3.73, "Ga–Ga": 3.9}, "lowest_mixture_of_other_formulas": [{"formula": "Ce3O3S2", "space_group": "Pnma", "share_of_atoms": 0.711, "formation_energy_eV_per_atom": -3.267, "structure_is_from": "the Materials Project"}, {"formula": "GaS", "space_group": "P6_3/mmc", "share_of_atoms": 0.178, "formation_energy_eV_per_atom": -0.777, "structure_is_from": "the Materials Project"}, {"formula": "Ga2S3", "space_group": "Cc", "share_of_atoms": 0.111, "formation_energy_eV_per_atom": -0.813, "structure_is_from": "the Materials Project"}], "energy_above_that_mixture_meV_per_atom": 43}, "notes_on_the_results": {"notes": ["Through their 4 O and 4 S, Ce1 and Ce4 each share faces with 4 Ce, edges with 4 Ce, and corners with 4 Ce and 4 Ga. Through their 4 O and 5 S, Ce2 and Ce3 each share faces with 4 Ce, edges with 4 Ce and 3 Ga, and corners with 5 Ce and 1 Ga. Through its 3 S, Ga1 shares edges with 2 Ce, and corners with 6 Ce and 2 Ga (Ga–S–Ga 110 to 137°). Through its 4 S, Ga2 shares edges with 4 Ce, and corners with 4 Ce and 4 Ga (Ga–S–Ga 110 to 137°).", "The formation energy is relative to fcc Ce, α-Ga, O₂ molecules and orthorhombic S₈.", "The magnetic order is undecided, since the lowest states are too close to rank with confidence."]}, "run_times": {"relaxation_and_ground_state": ["The learned potential PET-MAD, first guess at the structure, which DFT may not use (15 atoms): 17 s on 4 vCPUs (AMD EPYC).", "r²SCAN single point, 46 runs: from 18 s (15 atoms, 120 k-points, light settings) to 26 min (30 atoms, 208 k-points, spin-polarised) on 16 vCPUs, summing to 2.4 h.", "r²SCAN relaxation, 11 runs (spin-polarised): from 4.0 min (15 atoms, 160 k-points, 6 steps) to 22 min (30 atoms, 208 k-points, 6 steps) on 16 vCPUs (Intel Xeon), summing to 1.8 h.", "r²SCAN single point with band energies, 2 runs (15 atoms, 416 k-points, spin-polarised): 5.2 min (bands at 412 k-points) and 6.6 min (bands at 29 k-points) on 16 vCPUs (Intel Xeon).", "Together these used 70 vCPU-hours."]}}